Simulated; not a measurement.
{"material": "amorphous C₅₄Si₄₆ at 2.310 g/cm³", "nominal_atomic_percent": {"C": 54.0, "Si": 46.0}, "how_its_cells_were_made": "Learned potentials (NEPs) cooled 6 melts of about 100 atoms (starting temperature 3300 to 3600 K) at 7.2 to 7.8 K/ps, at the stated density. Of several coolings of each, the amorphous one of lowest energy was annealed by the learned potential PET-MAD. The amorphous ones were 6 from the NEP fitted to PBEsol. VASP, in r²SCAN+rVV10 without spin, then relaxed each glass's atoms at 0 K. Springs hindered gas molecules from forming while it was hot. The density is an input. So fast a quench leaves far more dangling bonds than a real film has, and the composition may really crystallise or unmix.", "cell": "Number 3 of 6. One cell's values scatter about the glass's.", "atoms_in_the_cell": {"C": 54, "Si": 46}, "structure": {"method": "A learned potential's quench, last relaxed in r²SCAN+rVV10 by our DFT code.", "cubic_cell_side_angstrom": 11.173, "positions_angstrom": {"C": [[6.74, 3.17, 4.1], [8.29, 2.74, 0.94], [6.63, 9.85, 9.1], [7.99, 2.65, 4.5], [4.8, 7.96, 7.68], [7.74, 10.95, 0.96], [10.58, 1.05, 2.48], [3.87, 4.86, 3.74], [6.8, 4.38, 3.22], [7.37, 0.2, 6.66], [5.83, 1.72, 2.07], [7.23, 8.35, 6.36], [3.71, 3.56, 3.76], [4.12, 9.33, 3.13], [6.36, 10.21, 1.01], [9.65, 9.73, 5.27], [3.46, 11.05, 0.98], [4.7, 8.11, 10.94], [2.11, 7.69, 9.08], [0.06, 5.03, 5.46], [9.99, 8.68, 1.93], [1.09, 0.49, 8.18], [9.06, 4.23, 9.56], [5.49, 6.27, 5.29], [3.57, 10.36, 9.12], [3.78, 9.07, 4.68], [1.4, 9.34, 6.64], [8.78, 1.02, 9.42], [2.7, 6.47, 6.12], [8.9, 6.71, 4.4], [10.71, 0.05, 1.6], [4.04, 3.29, 6.34], [5.83, 1.38, 10.32], [10.09, 0.08, 5.3], [5.79, 0.61, 6.95], [3.87, 0.94, 4.37], [0.65, 7.76, 4.25], [8.3, 5.64, 6.82], [1.73, 9.07, 0.51], [10.69, 7.34, 7.27], [9.66, 9.7, 8.38], [9.15, 5.56, 1.44], [7.55, 7.46, 10.79], [1.44, 10.45, 3.47], [9.25, 3.4, 3.98], [6.02, 7.15, 2.25], [6.96, 10.16, 3.81], [10.47, 7.51, 10.43], [5.96, 4.53, 0.12], [0.96, 2.0, 5.26], [9.76, 2.44, 6.87], [0.84, 0.18, 9.5], [6.78, 3.45, 8.28], [7.74, 7.13, 9.24]], "Si": [[6.6, 8.22, 8.07], [4.29, 7.64, 5.9], [3.81, 8.41, 9.21], [7.74, 1.26, 10.94], [8.09, 10.75, 8.33], [4.29, 10.9, 5.76], [9.62, 7.8, 8.83], [8.63, 1.34, 5.8], [6.58, 3.45, 1.53], [3.55, 9.03, 1.12], [0.3, 0.64, 4.09], [10.0, 8.25, 3.86], [3.19, 10.96, 2.93], [7.26, 0.42, 2.7], [11.16, 1.12, 6.72], [5.55, 5.86, 3.45], [2.56, 10.63, 7.5], [6.01, 6.56, 0.45], [9.4, 10.16, 0.85], [0.58, 9.65, 1.91], [7.71, 9.86, 5.45], [10.63, 9.18, 6.81], [7.35, 6.67, 5.64], [9.33, 7.26, 0.68], [1.26, 6.25, 4.94], [10.18, 10.9, 9.77], [2.35, 10.67, 10.6], [10.67, 3.35, 5.36], [5.95, 3.28, 9.97], [8.67, 5.19, 3.21], [5.34, 0.01, 8.87], [1.46, 7.51, 7.4], [8.8, 2.72, 8.53], [1.02, 7.9, 10.45], [9.89, 6.15, 6.06], [5.07, 2.2, 3.65], [6.39, 9.01, 10.77], [5.16, 0.57, 0.75], [5.52, 2.56, 7.07], [5.98, 9.09, 2.66], [9.15, 2.21, 2.52], [7.9, 5.26, 8.55], [8.95, 4.29, 0.17], [4.0, 5.1, 5.74], [1.82, 9.12, 4.78], [2.86, 2.36, 5.13]]}}, "density": {"method": "It's an input.", "g_per_cm3": 2.31}, "pressure": {"method": "The static pressure at that density, in r²SCAN+rVV10 by our DFT code.", "known_error": "It was within 1.5 GPa of VASP's in 19 films. It depends on the quench, and isn't a prediction of a deposited film's stress.", "caution": "Some of these results are doubtful; see the notes after them.", "gpa": -10.2, "notes_on_the_results": {"caution": ["At this density the quenched network is strongly stretched, so the values below aren't those of a film that is free of stress."]}}, "thermal_conductivity": {"method": "Calculated by the harmonic theory of Allen and Feldman, in r²SCAN+rVV10 without spin, by our plane-wave PAW DFT code. That relaxed the cell's atoms again at its volume, to 0.003 eV/Å, and found its force constants by perturbation theory, at 500 eV and the k-point (¼, ¼, ¼). They were interpolated to 4×4×4 wavevectors. The long-ranged forces of the Born charges are left out in this cell, where the filled and empty levels at that k-point, which may be a defect's, lie within 0.5 eV, and the levels there are smeared by 0.05 eV. A mode's diffusivity sums its couplings to the others by the heat flux, and we gave that sum's delta function a Gaussian's standard deviation of 1.6 meV, which is four spacings of the lower half of the modes. The modes have Bose–Einstein statistics, and the structure is frozen at every temperature. Anharmonicity, the long free paths of sound waves, any electrons' heat and a film's interfaces are left out.", "known_error": "It failed its check, and can read far too low. For 17 films of silicon nitride, silicon and carbon at room temperature, it gave a median 0.7 of the measured value, and 0.4 to 1.0 for eight in ten. It told them apart no better than one constant does. Hydrogenated silicon came out at a third of the measured value, and a bulk diamond-like carbon at under a tenth. Three carbon films read 0.8 to 1.5 at room temperature, and 0.4 to 0.9 at 100 K.", "cautions": ["Some of these results are doubtful; see the notes after them."], "at_300_k_w_per_m_k": 1.03, "along_x_y_and_z_at_300_k_w_per_m_k": [1.0, 0.919, 1.16], "by_temperature_w_per_m_k": {"100 K": 0.447, "150 K": 0.687, "200 K": 0.848, "250 K": 0.955, "300 K": 1.03, "400 K": 1.11, "500 K": 1.15, "600 K": 1.18}, "notes_on_the_results": {"cautions": ["In this cell, halving or doubling the Gaussian changes the value at 300 K by 10%.", "In this cell, halving or doubling the Gaussian changes the value at 100 K by 22%."]}}, "notes_on_the_results": {"remarks": ["The cells that count have small voids, as 4% of their volume lies over 2.5 Å from any atom."]}, "run_times": ["r²SCAN+rVV10 relaxation, perturbation theory and Allen–Feldman sums in our DFT code (100 atoms): 502 s on 16 vCPUs (AMD EPYC)."]}